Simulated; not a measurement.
{"formula": "ZnGeAs2", "space_group": "I-42d", "property": "an insulator's gap by GW with its levels iterated, and r²SCAN's screening held", "method": {"name": "evGW₀, starting from the crystal as relaxed in r²SCAN", "program": "VASP 6.6.1; our DFT code", "as_run": ["evGW₀, by VASP on top of our DFT code's G₀W₀, on the structure that r²SCAN relaxed in our DFT code, without spin–orbit coupling or phonons. The levels in G are iterated, while the orbitals and the screening stay r²SCAN's."], "by_quantity": ["band gap, least direct gap: evGW₀"], "in_general": "The quasiparticle levels are put back into the Green's function until they reproduce themselves, while the orbitals and the screening stay r²SCAN's. That suits s and p semiconductors, and fails where r²SCAN's bands are poor. Spin–orbit coupling and phonons are left out. On nine simple solids it missed measured gaps, with phonons' effect removed, by 0.1 eV on average and 0.4 at worst. Our DFT code calculates the first step and VASP the further cycles. Our own scripts extrapolate the first step in plane waves and k-points, add the cycles' change, and interpolate onto denser bands."}, "notes": ["evGW₀, by VASP on top of our DFT code's G₀W₀, on the structure that r²SCAN relaxed in our DFT code, without spin–orbit coupling or phonons. The levels in G are iterated, while the orbitals and the screening stay r²SCAN's."], "values": {"band_gap_by_evGW₀_in_eV": 1.11, "least_direct_gap_by_evGW₀_in_eV": 1.11}, "structure": {"cell": {"a": 5.672, "c": 11.203}, "sites": [["Zn", "4a", 0, 0, 0], ["Ge", "4b", 0, 0, 0.5], ["As", "8d", 0.2509, 0.25, 0.125]], "relaxed_in": "r²SCAN", "starting_structure": "a measured one from the Crystallography Open Database"}, "notes_on_the_results": {"notes": ["Band gap by evGW₀: 1.11 eV, direct, at Γ.", "Between the two edge states r²SCAN gives a gap of 0.60 eV, one step of GW from it gives 1.02 and evGW₀ gives 1.11.", "One step keeps only the share Z of the correction, 0.75 at the top and 0.76 at the bottom, and iterating the levels restores part of the rest.", "Convergence: the first step is our DFT code's, extrapolated in its k-mesh and basis, with a remainder that is fitted to higher cutoffs in small cells. What the cycles add to it is VASP's, on 16 k-points with the screening cut off at 100 eV. The numerical error is about ±0.09 eV, its largest part from the first step's extrapolations."], "on_the_method": {"caveats": ["The numerical error is about ±0.09 eV, its largest part from the first step's extrapolations."], "uncertainty_of_the_calculation": {"band gap": "0.09 eV"}}}, "run_times": {"this_calculation": ["Our DFT code, G₀W₀@r²SCAN quasiparticle energies with their ground state, 5 runs (8 atoms): from 27 s (4 k-points, 465 bands, 100 eV screening cutoff) to 19 min (4 k-points, 1,780 bands, 260 eV screening cutoff) on 4 vCPUs (Intel Xeon), summing to 34 min.", "Our DFT code, G₀W₀@r²SCAN quasiparticle energies with their ground state (8 atoms, 75 k-points, 465 bands, 100 eV screening cutoff): 17 min on 16 vCPUs (Intel Xeon).", "Our DFT code, r²SCAN single point with band energies, 2 runs (8 atoms, 147 k-points): 22 s (bands at 1 k-point) and 25 s (bands at 11 k-points) on 4 vCPUs."]}}